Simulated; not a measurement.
{"formula": "BaGdCo2O5", "space_group": "P4/mmm", "property": "magnetic ground state among collinear orders", "method": {"name": "r²SCAN+U (U = 2.3 eV on Co)", "program": "dft", "known_error": "On oxides and halides with a U in our tests, it told rightly whether a magnet has a net moment or is an antiferromagnet in 158 of 184, missed measured ordered moments by 0.3 μB on average, and gave an order to 10 of 11 that really have none. Its competing phases and elements may have used any of our builds. Put on one zero, their energies agreed within 0.13 meV per atom in nine of ten, but about one magnetic run in fifty ended in another state."}, "notes": ["The moments are spins alone, and a site's is that within a sphere whose radius is about 0.4 of its atom's shortest bond.", "A label such as O2 counts that element's sites, in the structure's order.", "The polarisation is averaged over about 0.1 eV.", "Moments that are too large can reverse the polarisation's sign, as they do in iron."], "caution": "Some of these results are doubtful; see the notes after them.", "structure": {"cell": {"a": 3.896, "c": 7.576}, "sites": [["Ba", "1a", 0, 0, 0], ["Gd", "1b", 0, 0, 0.5], ["Co", "2h", 0.5, 0.5, 0.2599], ["O", "1c", 0.5, 0.5, 0], ["O", "4i", 0, 0.5, 0.3097]], "relaxed_in": "r²SCAN+U (U = 2.3 eV on Co)", "starting_structure": "a calculated one from the Materials Project"}, "values": {"magnetic_order": "ferrimagnetic", "kind_of_order_is_decided_in_this_method": false, "net_moment_μB_per_formula_unit": 6.98, "magnetisation_T": 0.71, "site_moments_μB": {"Gd": 6.89, "Co": [2.22, -2.22], "O2": [0.03, -0.03]}, "spin_polarisation_at_fermi_level_percent": 6, "list_of_orders": [{"order": "spins opposed in none of the Co–Co pairs at 3.65 Å, none at 3.90 Å, all at 3.95 Å and all of the Co–Gd pairs at 3.31 Å", "energy_meV_per_magnetic_atom": -22}, {"order": "the ground state's order (spins opposed in all of the Co–Co pairs at 3.65 Å, none at 3.90 Å, all at 3.95 Å and half of the Co–Gd pairs at 3.31 Å)", "energy_meV_per_magnetic_atom": -17.3}, {"order": "spins opposed in none of the Co–Co pairs at 3.65 Å, none at 3.90 Å, all at 3.95 Å and none of the Co–Gd pairs at 3.31 Å", "energy_meV_per_magnetic_atom": -16.8}, {"order": "Co opposed to Gd (spins opposed in none of the Co–Co pairs at 3.65 Å, none at 3.90 Å, none at 3.95 Å and all of the Co–Gd pairs at 3.31 Å)", "energy_meV_per_magnetic_atom": -4.6}, {"order": "parallel spins", "energy_meV_per_magnetic_atom": 0}, {"order": "spins opposed in all of the Co–Co pairs at 3.65 Å, all at 3.90 Å, all at 3.95 Å and half of the Co–Gd pairs at 3.31 Å", "energy_meV_per_magnetic_atom": 42}]}, "measured": ["The measured magnetic order of its Co atoms is antiferromagnetic, down to 2 K, by SQUID magnetometry, on a single crystal (Taskin et al., arXiv:cond-mat/0501706, 2005).", "A real order can be non-collinear, or repeat over a longer distance than any of the few arrangements that are calculated."], "ground_state": {"method": "r²SCAN+U", "program": "dft", "energy_above_hull_meV_per_atom": 27}, "notes_on_the_results": {"notes": ["By their coarse meshes of k-points, the list's energies can be several meV off.", "In r²SCAN the crystal comes out antiferromagnetic instead.", "The magnetic order is undecided, since the lowest states are too close to rank with confidence. One of them has opposed spins and no net moment, and the values are for another. Co spins are opposed in all of the Co–Co pairs at 3.64 Å and in none at 3.90 Å. The pairs of Co spins that O bridges at over 140° are Co–O–Co at 3.90 Å (158°), all parallel; and Co–O–Co at 3.94 Å (180°), all opposed.", "This is the lowest state found from 14 collinear starts. The list's distances and energies, per Gd or Co atom, are from rougher runs with fewer k-points, on the structure relaxed from parallel spins. With the two compared states relaxed and with the full k-points, this state lies 23 meV per Gd or Co atom below parallel spins. The list leaves out further states, from −3.5 up.", "This order drops a symmetry axis through the Co ions, whose partly filled d level can then take a filling of its orbitals that parallel spins may have missed. So its difference from parallel spins may not be a coupling of the spins, and the order is in doubt.", "The electrons with a U may settle in several states, and this is the lowest that a search found in this cell. The orbitals with a U have less symmetry than the starting structure, and the atoms were free to follow. A run that starts from free atoms' orbitals, with high parallel spins, ends instead in another metallic state. That lies 30 meV per atom above the lowest state that a search of the orbitals finds, with both on a starting guess that a learned potential had relaxed and DFT hadn't.", "The crystal comes out as a metal with its U, which suits insulators: a U favours moments, and an order of charges or orbitals that would open a gap can be missed."]}}